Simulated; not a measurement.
{"formula": "La4Au2O9", "space_group": "Pbcn", "property": "band gap", "method": {"name": "HSE06, without phonons or spin–orbit coupling, but for the values that name the coupling", "program": "dft", "known_error": "In our one test on a compound with trivalent Cu, Ag or Au, the mixed-valent AgO, HSE06's gap was a few tenths of an eV narrower than the measured one, though it often overstates other metals' gaps between d levels."}, "notes": ["If this gap lies between the filled and the empty d levels of Au, excitations within that shell can absorb light far below it.", "The change that spin–orbit coupling makes to the gap is from HSE06 made self-consistent with it."], "values": {"band_gap_eV": 3.68, "gap_type": "direct", "valence_top_at": "Γ", "conduction_bottom_at": "Γ", "least_direct_gap_eV": 3.68, "band_gap_with_spin_orbit_eV": 3.68, "least_direct_gap_with_spin_orbit_eV": 3.68}, "structure": {"cell": {"a": 12.121, "b": 6.342, "c": 12.123}, "sites": [["La", "8d", 0.0111, 0.243, 0.089], ["La", "8d", 0.1598, 0.1989, 0.7641], ["Au", "8d", 0.229, 0.4217, 0.511], ["O", "4c", 0, 0.0228, 0.25], ["O", "8d", 0.0799, 0.391, 0.5859], ["O", "8d", 0.1181, 0.0554, 0.9475], ["O", "8d", 0.1643, 0.4436, 0.356], ["O", "8d", 0.1991, 0.1189, 0.1566]], "relaxed_in": "r²SCAN", "starting_structure": "a measured one from the Crystallography Open Database"}, "ground_state": {"method": "r²SCAN", "program": "dft", "energy_above_hull_meV_per_atom": 7, "band_gap_eV": 2.43, "band_gap_with_spin_orbit_eV": 2.42, "magnetic_order": "none"}, "notes_on_the_results": {"notes": ["In hindsight, the test on AgO probably shows no error of HSE06's."]}, "run_times": {"this_property": ["HSE06 single point with band energies, 2 runs (60 atoms, 4 k-points): 48 s (bands at 1 k-point) and 99 s (bands at 8 k-points) on 32 vCPUs (AMD EPYC).", "HSE06+SOC single point with band energies (60 atoms, 4 k-points, bands at 1 k-point): 6.3 min on 32 vCPUs (AMD EPYC).", "Together these used 4.7 vCPU-hours."]}}